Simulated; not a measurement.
{"formula": "GeSe2", "space_group": "Ibam", "property": "dielectric response", "method": {"name": "r²SCAN perturbation theory for the field, and r²SCAN+rVV10 finite displacements for the vibrations, at 0 K", "program": "dft", "known_error": "In our tests against measurements, in r²SCAN, electronic permittivities of main-group and closed-shell compounds were typically 4% too high (65 crystals), and static ones under 20 were 4% off (85, mostly measured at room temperature)."}, "notes": ["In our tests on crystals that have gaps under 1.5 eV and no Pb or Bi, the electronic permittivity was up to 40% off.", "The indices and the reflectance, at normal incidence, hold well below the gap and above the vibrations, and the polarisability is by Clausius and Mossotti's relation. A single permittivity is a mean over directions, and the single index and the reflectance follow from the mean electronic permittivity. The principal indices are listed lowest first, and the birefringence is their spread.", "Tensors have x along a and y in the plane of a and b, and a Born tensor is that of the atom at its site's listed position, with a row for each direction of the field.", "The listed frequencies are harmonic, at Γ and transverse, with each degenerate set given once. Stability away from Γ wasn't calculated.", "The remaining notes are on the crystal's structure and ground state.", "The gap in r²SCAN+rVV10 is typically 20 to 30% too narrow, by our tests."], "caution": "Some of these results are doubtful; see the notes after them.", "structure": {"cell": {"a": 6.254, "b": 9.082, "c": 6.135}, "sites": [["Ge", "4a", 0, 0, 0.25], ["Se", "8j", 0.2165, 0.1319, 0]], "relaxed_in": "r²SCAN+rVV10", "starting_structure": "a calculated one from the Alexandria database"}, "values": {"static_permittivity": 7.42, "electronic_permittivity": 5.78, "ionic_permittivity": 1.64, "refractive_index": 2.4, "principal_refractive_indices": [2.149, 2.276, 2.748], "birefringence": 0.598, "reflectance_below_the_gap": 0.17, "electronic_polarisability_Å3_per_formula_unit": 12.8, "static_permittivity_tensor": [[5.12, 0, 0], [0, 5.71, 0], [0, 0, 11.4]], "electronic_permittivity_tensor": [[4.62, 0, 0], [0, 5.18, 0], [0, 0, 7.55]], "born_charges_e": [{"site": "Ge", "mean": 2.54, "tensor": [[1.51, 0, 0], [0, 1.6, 0], [0, 0, 4.5]]}, {"site": "Se", "mean": -1.27, "tensor": [[-0.76, -0.16, 0], [-0.31, -0.8, 0], [0, 0, -2.25]]}], "infrared_active_frequencies_cm-1": [93, 101, 243, 296, 307], "permittivity_that_each_adds": [0.08, 0.07, 1.29, 0.11, 0.09], "other_optical_frequencies_cm-1": [53, 81, 81, 86, 175, 187, 221, 228, 239, 329], "highest_polar_longitudinal_frequency_cm-1": 315}, "measured": ["Measured on GeSe2 (phase not stated): refractive index 3.32 (at 589 nm, greatest principal value).", "Measured on GeSe2 (phase not stated): refractive index 2.83 (at 589 nm, middle principal value)."], "ground_state": {"method": "r²SCAN+rVV10", "program": "dft", "energy_above_hull_meV_per_atom": 40, "magnetic_order": "none"}, "notes_on_the_results": {"notes": ["The least direct gap is only 1.27 eV in r²SCAN, whose gaps are usually too narrow, so the electronic permittivity and the figures that follow from it may be too large. In our tests r²SCAN's ε∞ was 7% above measurement in GaAs, but 29% in Cu₂O, whose band edge has d states.", "Of the 1.64 that the ions add to the mean permittivity, 1.29 comes from the vibration at 243 cm⁻¹ (kinetic energy 69% Ge and 31% Se). The polar vibrations' mean frequency, weighted by what each adds and taken over inverse squares, is 226 cm⁻¹. That leaves out those under 101 cm⁻¹, which together add only 0.08.", "The lowest optical vibration's kinetic energy is 100% Se, and the highest one's 71% Ge and 29% Se.", "The structure's symmetry forbids piezoelectricity.", "The remaining notes are on the crystal's structure and ground state.", "The crystal lies 40 meV per atom above another structure of this formula, one from the Materials Project in space group I-42d, whose strongest bonds, judged by their lengths, form a three-dimensional network."]}, "run_times": {"this_property": ["r²SCAN+rVV10 finite-difference Γ-point phonons with their ground state (6 atoms, 5×5×5 k-mesh): 31 s on 16 vCPUs (AMD EPYC).", "r²SCAN DFPT permittivity and Born charges with their ground state (6 atoms, 5×5×5 k-mesh, further k-points of its own for the field's response): 16 s on 16 vCPUs (AMD EPYC).", "Together these used 13 vCPU-minutes."]}}